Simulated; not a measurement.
{"formula": "Sr5In2As6", "space_group": "Pbam", "property": "band gap under pressure", "method": {"name": "r²SCAN+rVV10, from cells of slightly less and more volume with the shape and atoms relaxed, at 0 K", "program": "dft", "known_error": "In our tests of r²SCAN on nine mostly stiff crystals without moments, the gap's dE/d ln V was on average 1.0 eV from the measured one and its dE/dP 7 meV per GPa, though a soft crystal's error per GPa can be many times that."}, "caution": "Some of these results are doubtful; see the notes after them.", "structure": {"cell": {"a": 12.029, "b": 13.931, "c": 4.386}, "sites": [["Sr", "2a", 0, 0, 0], ["Sr", "4g", 0.0862, 0.2532, 0], ["Sr", "4g", 0.1758, 0.5145, 0], ["In", "4h", 0.1714, 0.7147, 0.5], ["As", "4g", 0.1623, 0.8224, 0], ["As", "4h", 0.0192, 0.4115, 0.5], ["As", "4h", 0.154, 0.0991, 0.5]], "relaxed_in": "r²SCAN+rVV10", "starting_structure": "a calculated one from the Alexandria database"}, "values": {"gap_slope_with_pressure_meV_per_GPa": 10.5, "gap_slope_with_log_volume_eV": -0.5, "least_direct_gap_slope_with_log_volume_eV": -0.47, "hydrostatic_bulk_modulus_GPa": 47.8}, "ground_state": {"method": "r²SCAN+rVV10", "program": "dft", "energy_above_hull_meV_per_atom": 0, "band_gap_eV": 0.42, "magnetic_order": "none"}, "notes_on_the_results": {"notes": ["With 2% less and more volume (steps of 0.02 in ln V), and the shape and atoms relaxed, the pressure changes by +1.00 and −0.91 GPa, which is a bulk modulus of 47.8 GPa. Each 1% of volume changes a by 0.34%, b by 0.37% and c by 0.29%.", "The r²SCAN+rVV10 gap changes by +9 meV when squeezed and by −11 meV when stretched, so dE/d ln V is −0.50 eV and dE/dP is 10.5 meV per GPa.", "The least direct gap changes by +8 meV when squeezed and by −11 meV when stretched, so its dE/d ln V is −0.47 eV and its dE/dP is 9.9 meV per GPa.", "A slope of under 1 eV in the volume is within the method's error, so even its sign is unsure.", "The remaining notes are on the crystal's structure and ground state.", "In r²SCAN+rVV10, a gap as narrow as this crystal's is often half the real one, or less."]}, "run_times": {"this_property": ["r²SCAN+rVV10 relaxation in a fixed cell, 6 runs (26 atoms, 81 k-points): from 39 s (1 step) to 1.8 min (5 steps) on 16 vCPUs (Intel Xeon), summing to 7.0 min.", "r²SCAN+rVV10 single point with band energies, 3 runs (26 atoms, 40 k-points, bands at 18 k-points): 24 to 35 s each on 16 vCPUs (Intel Xeon), summing to 84 s.", "Together these used 2.3 vCPU-hours."]}}